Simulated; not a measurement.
{"formula": "C6H22B10Ge2", "space_group": "P2/c", "property": "relaxed structure and formation energy", "method": {"name": "r²SCAN+rVV10", "program": "dft", "known_error": "On molecular and organic crystals with hydrogen in our tests, none with a Hubbard U, it put 14 formation energies 0.1 eV per atom below their measured enthalpies, and made volumes 5% too small, on average. Its competing phases and elements may have used any of our builds. Put on one zero, their energies agreed within 0.13 meV per atom in nine of ten, but about one magnetic run in fifty ended in another state."}, "notes": ["The hull is built from a list of measured and predicted phases of these elements, in the same method. Most of those were relaxed by a learned potential and then loosely by DFT, which in a few left the potential's cell as it was.", "The formation energy leaves out zero-point energy, which matters with so much hydrogen.", "The cohesive energy is relative to free atoms, and not to free molecules.", "An organic compound can lie far above the hull and still keep, since its bonds change only over high barriers.", "The groups are judged by their atoms' distances, and leave out bonds to metals.", "A label such as B1 counts that element's sites, in the structure's order.", "Our list of phases has no other structure of this formula, so none was compared.", "In a crystal of molecules, the gap in r²SCAN+rVV10 was typically 35 to 45% narrower than by G₀W₀ in our tests."], "values": {"formation_energy_eV_per_atom": -0.112, "energy_above_hull_meV_per_atom": 78, "cohesive_energy_eV_per_atom": 4.33, "band_gap_eV": 5.11, "gap_is_direct": false, "least_direct_gap_eV": 5.13, "density_g_per_cm3": 1.6, "volume_Å3_per_atom": 9.04, "magnetic_order": "none", "covalent_groups_of_non_metals_per_formula_unit": {"C2H10B10": 1, "CH3": 4}, "dimensions_of_bonding": 0, "is_polar": false, "nearest_neighbours_Å": {"C–H": 1.09, "B–H": 1.18, "C–C": 1.69, "Ge–C": 1.94}, "neighbours": {"Ge": "3 C (1 at 1.94, 1 at 1.95 and 1 at 2.03 Å) and 1 Ge at 2.44 Å [GeC₃, with angles of 110 and 114°]", "B1 and B5": "1 H at 1.19 Å and 5 B at 1.76 to 1.78 Å", "B2 and B3": "1 H at 1.19 Å, 1 C at 1.69 Å and 4 B at 1.77 to 1.78 Å", "B4": "1 H at 1.18 Å, 2 C at 1.70 Å and 3 B (1 at 1.76 and 2 at 1.77 Å)", "C1": "1 C at 1.69 Å, 4 B (2 at 1.69 and 2 at 1.70 Å) and 1 Ge at 2.03 Å", "C2 and C3": "3 H at 1.09 Å and 1 Ge at 1.94 to 1.95 Å", "H1, H2, H5, H9 and H10": "1 B at 1.18 to 1.19 Å", "H3, H4, H6, H7, H8 and H11": "1 C at 1.09 Å"}, "lowest_mixture_of_other_formulas": [{"formula": "CH4", "space_group": "I-43m", "share_of_atoms": 0.678, "formation_energy_eV_per_atom": -0.258, "structure_is_from": "the Materials Project"}, {"formula": "GeB3", "space_group": "Imma", "share_of_atoms": 0.2, "formation_energy_eV_per_atom": -0.018, "structure_is_by_analogy": true}, {"formula": "B13C2", "space_group": "R-3m", "share_of_atoms": 0.108, "formation_energy_eV_per_atom": -0.093, "structure_is_from": "the Materials Project"}, {"formula": "B14H16", "space_group": "C2/c", "share_of_atoms": 0.014, "formation_energy_eV_per_atom": -0.097, "structure_is_by_analogy": true}], "energy_above_that_mixture_meV_per_atom": 78}, "measured": ["Measured at 298 K: a = 7.003 Å, b = 8.787 Å, c = 14.321 Å and β = 114.92° (Lee et al., Inorganic Chemistry, 2002; COD 4318071). The relaxed volume is 9.5% smaller. In the measured cell, the relaxed fractional coordinates put every atom but H within 0.25 Å of its measured place, and every H within 0.84 Å. A measured place of H is often rough, above all where it was found with X-rays, which hardly see H and put it too near the atom that it is bonded to.", "Measured: volume 9.99 Å³/atom (298 K, diffraction)."], "structure": {"cell": {"a": 6.667, "b": 8.567, "c": 13.669, "beta": 112.08}, "sites": [["Ge", "4g", 0.0122, 0.222, 0.3413], ["B", "4g", 0.0084, 0.2249, 0.8164], ["B", "4g", 0.1292, 0.3921, 0.6645], ["B", "4g", 0.1566, 0.3923, 0.8801], ["B", "4g", 0.2287, 0.5051, 0.2857], ["B", "4g", 0.2334, 0.2889, 0.7866], ["C", "4g", 0.0079, 0.4547, 0.3131], ["C", "4g", 0.2423, 0.1635, 0.13], ["C", "4g", 0.2846, 0.1659, 0.4532], ["H", "4g", 0.0144, 0.1079, 0.8642], ["H", "4g", 0.2186, 0.409, 0.6048], ["H", "4g", 0.1975, 0.1452, 0.0455], ["H", "4g", 0.3115, 0.0562, 0.172], ["H", "4g", 0.2655, 0.4098, 0.9707], ["H", "4g", 0.3503, 0.0611, 0.4311], ["H", "4g", 0.2577, 0.1437, 0.5258], ["H", "4g", 0.3631, 0.2558, 0.1562], ["H", "4g", 0.3758, 0.4168, 0.3091], ["H", "4g", 0.3994, 0.2194, 0.8128], ["H", "4g", 0.4012, 0.2606, 0.4668]], "relaxed_in": "r²SCAN+rVV10", "before_relaxation": {"source": "a measured one from the Crystallography Open Database", "space_group": "P2/c", "cell": {"a": 7.003, "b": 8.787, "c": 14.321, "beta": 114.92}, "sites": [["Ge", "4g", 0.0268, 0.2206, 0.3399], ["B", "4g", 0.0204, 0.241, 0.8156], ["B", "4g", 0.1083, 0.4041, 0.6646], ["B", "4g", 0.1698, 0.404, 0.8765], ["B", "4g", 0.2222, 0.4948, 0.282], ["B", "4g", 0.2259, 0.3052, 0.7828], ["C", "4g", 0.0191, 0.4456, 0.3126], ["C", "4g", 0.2049, 0.164, 0.1267], ["C", "4g", 0.2976, 0.165, 0.4473], ["H", "4g", 0.0324, 0.1478, 0.8526], ["H", "4g", 0.1702, 0.4049, 0.6162], ["H", "4g", 0.1901, 0.2149, 0.0647], ["H", "4g", 0.2036, 0.0559, 0.1168], ["H", "4g", 0.2654, 0.4048, 0.9481], ["H", "4g", 0.3034, 0.0568, 0.4572], ["H", "4g", 0.3166, 0.2148, 0.5103], ["H", "4g", 0.3357, 0.1932, 0.1822], ["H", "4g", 0.3468, 0.4344, 0.2998], ["H", "4g", 0.3545, 0.2491, 0.8014], ["H", "4g", 0.4072, 0.1959, 0.4278]]}}, "notes_on_the_results": {"notes": ["DFT reaches this structure both by itself and after a learned potential has taken the relaxation's first steps. No distortion of lower symmetry was looked for, except any that an order of spins or orbitals brings, so the crystal may be unstable against one.", "Its volume ends 9% smaller than in the measured structure from which it began. The calculation leaves out thermal and zero-point expansion.", "The strongest bonds, judged by their lengths, form separate Ge₂B₁₀C₆H₂₂ groups, and the shortest contact between those is H–H at 2.13 Å. Between atoms other than H it is C–C at 3.73 Å.", "The formation energy is relative to diamond Ge, α-rhombohedral B, graphite and H₂ molecules.", "No moments survive from a start with parallel spins.", "The band gap is indirect, from the zone-boundary point k = (0.5, 0.5, 0) to a point near k = (0.5, 0.5, −0.39). At their nearest, the two edges' k-points lie 0.19 Å⁻¹ apart. The least direct gap lies at a point near k = (0.47, 0.5, −0.67). Here k is in the reciprocal axes of the conventional cell."]}, "run_times": {"relaxation_and_ground_state": ["The learned potential PET-MAD, first guess at the structure, which DFT may not use (80 atoms): 42 s on 4 vCPUs (AMD EPYC).", "r²SCAN+rVV10 single point, 2 runs (80 atoms, spin-polarised): 23 s (12 k-points) and 29 s (18 k-points) on 16 vCPUs (Intel Xeon).", "r²SCAN+rVV10 relaxation, 5 runs (80 atoms): from 12 s (12 k-points, 2 steps) to 57 s (12 k-points, 12 steps) on 16 vCPUs (Intel Xeon), summing to 2.4 min.", "r²SCAN+rVV10 single point with band energies, 3 runs (80 atoms, 18 k-points): from 21 s (bands at 79 k-points) to 51 s (bands at 61 k-points) on 16 vCPUs, summing to 93 s.", "Together these used 80 vCPU-minutes."]}}